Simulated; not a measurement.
{"formula": "C14H18N2OS", "space_group": "P-1", "property": "refractive index and optical absorption", "method": {"name": "r²SCAN+rVV10 by independent particles, moved to HSE06's gap, without excitons, local fields, phonons or spin–orbit coupling", "program": "dft", "known_error": "In our tests on three crystals of molecules or rare-gas atoms the refractive index was 6 to 9% too high, partly because their relaxed cells are denser than the measured ones."}, "notes": ["Local fields, which are strong in a molecule or a molecular ion, would lower the index most along its bonds, and can halve the birefringence, though they hardly changed a carbonate's.", "The onsets rest on HSE06's gap, which is too narrow in such crystals, and leave out excitons, which lower a real edge and so take back much of that error, or reverse it. In our two tests, that gap lay 0.3 and 0.4 eV above the measured edge of absorption.", "Coordinates of k are in the reciprocal axes of the conventional cell.", "The remaining notes are on the crystal's structure and ground state.", "In a crystal of molecules, the gap in r²SCAN+rVV10 was typically 35 to 45% narrower than by G₀W₀ in our tests."], "structure": {"cell": {"a": 8.613, "b": 9.254, "c": 10.414, "alpha": 65.94, "beta": 78.52, "gamma": 64.09}, "sites": [["C", "2i", 0.0363, 0.4644, 0.3127], ["C", "2i", 0.0367, 0.9353, 0.7046], ["C", "2i", 0.0971, 0.2907, 0.4269], ["C", "2i", 0.1065, 0.7095, 0.1646], ["C", "2i", 0.1236, 0.4538, 0.7366], ["C", "2i", 0.1898, 0.2774, 0.8473], ["C", "2i", 0.2336, 0.2832, 0.9803], ["C", "2i", 0.3208, 0.7694, 0.6443], ["C", "2i", 0.3353, 0.4424, 0.2922], ["C", "2i", 0.352, 0.1548, 0.7948], ["C", "2i", 0.3808, 0.7287, 0.7748], ["C", "2i", 0.3962, 0.4048, 0.4208], ["C", "2i", 0.4324, 0.7012, 0.5469], ["C", "2i", 0.4468, 0.3766, 0.195], ["H", "2i", -0.0041, 0.2422, 0.4547], ["H", "2i", 0.0282, 0.8282, 0.7994], ["H", "2i", 0.0871, 0.9886, 0.3462], ["H", "2i", 0.089, 0.0847, 0.9505], ["H", "2i", 0.0746, 0.0162, 0.7335], ["H", "2i", 0.1221, 0.3709, 0.0205], ["H", "2i", 0.1286, 0.298, 0.5202], ["H", "2i", 0.2125, 0.5175, 0.6954], ["H", "2i", 0.2135, 0.1982, 0.3954], ["H", "2i", 0.2769, 0.1547, 0.0627], ["H", "2i", 0.3385, 0.3274, 0.9545], ["H", "2i", 0.2972, 0.7781, 0.853], ["H", "2i", 0.3087, 0.4578, 0.4958], ["H", "2i", 0.3272, 0.1475, 0.6994], ["H", "2i", 0.3829, 0.7323, 0.4468], ["H", "2i", 0.3952, 0.0251, 0.8754], ["H", "2i", 0.3993, 0.4094, 0.0938], ["H", "2i", 0.4558, 0.1999, 0.7729], ["O", "2i", 0.1558, 0.873, 0.6038], ["N", "2i", 0.0547, 0.2095, 0.8807], ["N", "2i", 0.156, 0.544, 0.2601], ["S", "2i", 0.2444, 0.8105, 0.1092]], "relaxed_in": "r²SCAN+rVV10", "starting_structure": "a measured one from the Crystallography Open Database"}, "values": {"refractive_index_at_long_wavelengths": 1.73, "electronic_permittivity": 2.98, "refractive_index_at_589_nm": 1.77, "refractive_index_at_589_nm_by_polarisation": {"at 20° from b": 1.67, "at 46° from c": 1.72, "at 25° from a": 1.91}, "birefringence_at_long_wavelengths": 0.211, "birefringence_at_589_nm": 0.236, "abbe_number": 24, "onset_of_direct_absorption_at_1_per_μm_eV": 4.34, "onset_above_band_gap_eV": 0.1, "onset_of_direct_absorption_at_10_per_μm_eV": 4.36, "direct_absorption_at_589_nm_per_μm": 0, "efficiency_of_an_ideal_solar_cell_0.5_μm_thick_by_direct_absorption_percent": 0.0}, "ground_state": {"method": "r²SCAN+rVV10", "program": "dft", "energy_above_hull_meV_per_atom": 169, "magnetic_order": "none"}, "notes_on_the_results": {"notes": ["Every transition is moved up by 0.83 eV, which makes the least direct gap 4.34 eV, as in HSE06. The band gap in HSE06 is 4.24 eV, and without phonons nothing is absorbed between the two.", "The transition across r²SCAN+rVV10's least direct gap, at a point near k = (0.05, 0.25, 0.17), is weak: its Kane energy 2|p|²/m is 0.36 eV, as a mean over polarisations. The first transition at that point whose mean Kane energy is 1 eV or more lies 1.74 eV higher. But absorption is strong just above that gap, so the transition across the least direct gap doesn't describe the edge.", "Some polarisation reaches 1 per μm at 4.34 eV, and at 4.50 eV all of them do, a spread of 0.16 eV. The first polarisation lies at 40° from b and the last at 47° from b, 82° apart.", "Up to 11 eV, the mean ε₂, smoothed by 0.1 eV, has peaks of 2.5 at 5.2 eV and 3.0 at 6.5 eV.", "The remaining notes are on the crystal's structure and ground state.", "Its volume ends 5% smaller than in the measured structure from which it began. The calculation leaves out thermal and zero-point expansion."]}, "run_times": {"this_property": ["HSE06 single point with band energies (72 atoms, 8 k-points, bands at 5 k-points): 35 s on 32 vCPUs (Intel Xeon).", "r²SCAN+rVV10 single point with independent-particle optics (72 atoms, 36 k-points, 265 bands, k·p interpolation between the k-points): 63 s on 16 vCPUs (Intel Xeon).", "r²SCAN+rVV10 single point with independent-particle optics (72 atoms, 36 k-points, 1 k-point for the optics, 107 empty bands): 45 s on 16 vCPUs (Intel Xeon).", "Together these used 47 vCPU-minutes."]}}